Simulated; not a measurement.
{"formula": "C12H16N2", "space_group": "P2_1/c", "property": "spin–orbit splittings at the band edges", "method": {"name": "r²SCAN with spin–orbit coupling", "program": "dft", "known_error": "In our tests on 11 semiconductors with no atom heavier than tellurium, r²SCAN's split-off energies were typically 5% under the measured ones (in Carrier and Wei, arXiv:cond-mat/0403409), while its gaps are usually too narrow, and its spin splittings have had only one test against measurement (Sakano et al., arXiv:1205.3005)."}, "notes": ["The bands, and so the gap, were made self-consistent with spin–orbit coupling, with no atom moved.", "The crystal has an inversion, which with time reversal keeps every level twofold, so no band's spins are split.", "Coordinates of k are in the reciprocal axes of the conventional cell.", "The remaining notes are on the crystal's structure and ground state.", "In a crystal of molecules, the gap in r²SCAN+rVV10 was typically 35 to 45% narrower than by G₀W₀ in our tests."], "structure": {"cell": {"a": 7.09, "b": 8.14, "c": 10.563, "beta": 120.91}, "sites": [["C", "4e", 0.003, 0.079, 0.045], ["C", "4e", 0.1218, 0.0346, 0.2011], ["C", "4e", 0.1202, 0.2221, 0.0205], ["C", "4e", 0.2295, 0.6338, 0.4962], ["C", "4e", 0.22, 0.1417, 0.6317], ["C", "4e", 0.3649, 0.2437, 0.1078], ["H", "4e", 0.0369, 0.2595, 0.9055], ["H", "4e", 0.2188, 0.748, 0.4391], ["H", "4e", 0.2172, 0.1542, 0.7329], ["H", "4e", 0.1994, 0.0179, 0.5891], ["H", "4e", 0.3278, 0.6557, 0.6149], ["H", "4e", 0.3114, 0.5409, 0.4671], ["H", "4e", 0.4601, 0.1543, 0.1934], ["H", "4e", 0.4427, 0.2078, 0.5505], ["N", "4e", 0.2129, 0.0039, 0.3254]], "relaxed_in": "r²SCAN+rVV10", "starting_structure": "a measured one from the Crystallography Open Database"}, "values": {"r²SCAN_gap_without_the_coupling_eV": 5.86, "r²SCAN_gap_with_the_coupling_eV": 5.86, "valence_top_at": "zone-boundary point k = (0.5, 0, 0)", "conduction_bottom_at": "Γ", "valence_spin_splitting_meV": 0, "valence_spin_splitting_coefficient_α_eV_Å": 0, "conduction_spin_splitting_meV": 0, "conduction_spin_splitting_coefficient_α_eV_Å": 0}, "ground_state": {"method": "r²SCAN+rVV10", "program": "dft", "energy_above_hull_meV_per_atom": 220, "magnetic_order": "none"}, "notes_on_the_results": {"notes": ["Without the coupling, neither edge is a threefold level that lies clear of the other bands, so no split-off energy is given.", "The remaining notes are on the crystal's structure and ground state.", "Its volume ends 11% smaller than in the measured structure from which it began. The calculation leaves out thermal and zero-point expansion."]}, "run_times": {"this_property": ["r²SCAN single point, 2 runs (60 atoms): 7 s (24 k-points) and 8 s (72 k-points) on 16 vCPUs (AMD EPYC).", "r²SCAN single point with band energies, 2 runs (60 atoms, 24 k-points): 8 s (bands at 11 k-points) and 14 s (bands at 64 k-points) on 16 vCPUs (AMD EPYC).", "r²SCAN+SOC single point with band energies (60 atoms, 24 k-points, with a search for the band edges over many further k-points): 22 s on 16 vCPUs (AMD EPYC).", "Together these used 16 vCPU-minutes."]}}